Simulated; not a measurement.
{"material": "P4/mmm CoPt(001) on Fm-3m Ir₂P(100)", "family": "joints between two conductors", "design": {"substrate": "Ir2P", "film": "CoPt", "fit": 1}, "method": "One abrupt interface between two stoichiometric slabs in vacuum, at 0 K, with the film strained to the substrate. Indices are on the axes of each space group's standard setting. Each crystal was relaxed beforehand in r²SCAN+rVV10 in VASP. The learned potential PET-MAD ranked its faces and endings, and with D3 chose the arrangement, and but for magnetic metals and some other magnets set the film's thinning and inner displacements and each slab's far face, which DFT holds as they are. r²SCAN+rVV10 in our DFT code (PAW, 480 eV, dipole correction) relaxed up to 6 Å on each side of the interface, and the same atoms of each slab alone, for up to three pairs of endings. The values are those of the pair with the highest work of separation less the cost of its two cuts, which is the potential's less what the bare slabs gain in DFT.", "check_against_measurements": {"summary": "The works were compared with published values for 30 pairs. The 6 pairs of solid elements, whose values rest on estimated surface energies, were 0.27 J/m² off (root mean square), but the 24 of a metal on a carbide, nitride or boride, mostly measured as liquid drops and then raised by 28% (the median by which the solid metals' calculated surface energies exceed their liquids' measured surface tensions), were 1.3 J/m² too high on average, and their differences hardly beat predicting none (1.15 against 1.26 J/m²). The work functions of 41 faces, nearly all of elements, were 0.31 eV off, and 0.11 eV too low on average. Works between other compounds, and the distance, are unchecked. About a fifth of the library was added after this comparison: most of its magnets, ordered alloys and semimetals, every crystal of over 24 atoms, and those with Pr, Nd or a noble gas.", "properties": {"work of separation": {"bar": "missed, with an error in a change of 1.18 J/m², against a bar of 0.45 and 1.44 for predicting no change", "least_change_taken_as_resolved": "1.45 J/m²"}, "contact potential": {"bar": "missed, with an error in a change of 0.41 eV, against a bar of 0.30 and 0.82 for predicting no change", "least_change_taken_as_resolved": "0.45 eV"}}}, "warnings": ["Nothing tests how far the two crystals would react in time, or whether this interface could be grown. Other faces, endings or oxygen contents can give very different values."], "substrate": {"formula": "Ir2P", "space_group": "Fm-3m", "lattice_lengths_A": [5.531, 5.531, 5.531], "face": "(100)", "cells_in_the_ending": 1, "outer_planes_before_relaxing": "Ir₂, P at 1.4 Å, Ir₂ at 2.8 Å", "on_the_relaxed_bare_face": "each element's outermost atom lies at a depth of 0.0 Å for Ir and 1.3 Å for P", "bare_work_function_eV": 5.14}, "film": {"formula": "CoPt", "space_group": "P4/mmm", "lattice_lengths_A": [2.672, 2.672, 3.711], "face": "(001)", "cells_in_the_ending": 1, "outer_planes_before_relaxing": "Co, Pt at 1.9 Å", "on_the_relaxed_bare_face": "each element's outermost atom lies at a depth of 0.0 Å for Co and 1.7 Å for Pt", "note": "The lattice lengths are the unstrained crystal's, and the bare levels the strained film's.", "bare_work_function_eV": 4.38}, "fit": "2 cells of CoPt(001) on 1 of Ir₂P(100), with [1-10] along [011], in 15.3 Å² and 31 atoms; the film is strained by +3.5% and +3.5% in the plane and −3.9% along its normal", "values": {"work_of_separation_J_per_m2": 6.19, "shortest_distance_across_A": 2.55, "contact_potential_eV": -0.76}, "standard_errors": {}, "definitions": {"work_of_separation_J_per_m2": "The energy to part the interface into two relaxed slabs, with the film still strained.", "shortest_distance_across_A": "The shortest distance between an atom of the substrate and one of the film.", "contact_potential_eV": "The film's work function less the substrate's, on the bare faces that join."}, "search": ["the learned potential PET-MAD, with D3's dispersion, relaxed 32 placings of 4 pairs of endings, and has a work of separation of 6.54 J/m² for this one", "Ir₂P ends, before relaxing and in one cell of its face, in Ir₂, P at 1.4 Å, Ir₂ at 2.8 Å", "CoPt ends, before relaxing and in one cell of its face, in Co, Pt at 1.9 Å", "the potential has no spin, and was given Ni in place of Co", "in the search, ferromagnetic CoPt kept its bulk's structure throughout"], "other_endings": ["in the same DFT with CoPt ending in Pt, Co at 1.9 Å, which ranks 1.16 J/m² behind: contact potential +0.15 eV and work of separation 4.94 J/m², with a bare work function of 5.29 eV for CoPt and Pt–Ir nearest across (its joined cell's furthest atom, of Pt, moved 0.06 Å)"], "bonding": "shortest distance across 2.55 Å (Co–Ir, the film's atom first); contacts within 1.17 times their covalent radii and 0.7 Å of both atoms' shortest: Co–Ir 52.3 per nm² at 2.55–2.59 Å", "structure": {"cell_A": [[3.911, 0.0, 0.0], [0.0, 3.911, 0.0], [0.0, 0.0, 40.32]], "symbols": "P Ir Ir P Ir Ir P Ir Ir P Ir Ir P Ir Ir Pt Co Pt Co Pt Co Pt Co Pt Co Pt Co Pt Co Pt Co", "substrate_atoms": 15, "positions_from_the_learned_potential_A": [[1.96, 1.95, 6.96], [0.0, 1.95, 8.2], [1.96, 3.91, 8.2], [0.0, 3.91, 9.58], [1.96, 3.91, 10.97], [0.0, 1.96, 10.97], [1.96, 1.96, 12.34], [-0.0, 1.96, 13.72], [1.96, 3.91, 13.72], [3.91, 0.0, 15.09], [1.96, 0.0, 16.47], [0.0, 1.96, 16.47], [1.96, 1.96, 17.84], [0.0, 1.96, 19.23], [1.96, 0.0, 19.23], [0.0, 1.96, 33.36], [0.0, 0.0, 31.58], [0.0, 1.96, 29.8], [0.0, 0.0, 28.01], [0.0, 1.96, 26.23], [0.0, 0.0, 24.44], [0.0, 1.96, 22.66], [0.0, 0.0, 20.88], [1.96, 0.0, 33.36], [1.96, 1.96, 31.58], [1.96, 0.0, 29.8], [1.96, 1.96, 28.01], [1.96, 0.0, 26.23], [1.96, 1.96, 24.44], [1.96, 0.0, 22.66], [1.96, 1.96, 20.88]], "relaxed_positions_A": [[1.96, 1.95, 6.96], [0.0, 1.95, 8.2], [1.96, 3.91, 8.2], [0.0, 3.91, 9.58], [1.96, 3.91, 10.97], [0.0, 1.96, 10.97], [1.96, 1.96, 12.34], [0.0, 1.96, 13.72], [1.96, 3.91, 13.72], [3.91, 0.0, 15.08], [1.96, 0.0, 16.47], [0.0, 1.96, 16.47], [1.96, 1.96, 17.79], [0.0, 1.96, 19.23], [1.96, 0.0, 19.23], [0.0, 1.96, 33.37], [0.0, 0.0, 31.59], [0.0, 1.96, 29.8], [0.0, 0.0, 28.02], [0.0, 1.96, 26.24], [0.0, 0.0, 24.45], [0.0, 1.96, 22.67], [0.0, 0.0, 20.86], [1.96, 0.0, 33.37], [1.96, 1.96, 31.59], [1.96, 0.0, 29.8], [1.96, 1.96, 28.02], [1.96, 0.0, 26.24], [1.96, 1.96, 24.46], [1.96, 0.0, 22.67], [1.96, 1.96, 20.93]], "largest_force_eV_per_A": 0.048}, "run_times": ["structure search with the learned potential PET-MAD and D3 (31 atoms): 91 s on 16 vCPUs (Intel Xeon).", "r²SCAN+rVV10 relaxation of a slab in our DFT code, 5 runs (15 to 31 atoms): 28 to 874 s each on 16 vCPUs (AMD EPYC, Intel Xeon).", "r²SCAN+rVV10 single point of a slab in our DFT code, 5 runs (15 to 31 atoms): 18 to 967 s each on 16 vCPUs (Intel Xeon)."]}